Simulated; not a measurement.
{"formula": "C7H2Cl3N", "space_group": "P2_1/c", "property": "orbital make-up of the electronic states", "method": {"name": "r²SCAN+rVV10, with Löwdin's projections of the states", "program": "our DFT code", "known_error": "In our tests on 61 crystals, our DFT code and VASP agreed within 0.05 eV on a centre and 1 point on a share nine times in ten, but another choice of orbitals often changes a share by 10 to 60% of itself, and typically moves a centre by 0.1 eV, or by 0.3 for an early metal's d and 0.7 for a metal's p."}, "notes": ["Our DFT code projects the states on free atoms' orbitals, made orthogonal by Löwdin's method, and our own script averages over energy, so counts and shares are approximate.", "A shell's centre is the mean energy of the middle 80% of its filled states, over all its element's atoms, and its marks are the means around their 10% and 90% points. Its count includes its share of the bonds, so a formally empty shell has one too.", "Energies are from the valence-band top, and states are counted down to −12 eV. A shell may have gaps between its marks, so its centre is a mean and needn't be a level. Weight in a distant band can pull a mark far out, and the centre too.", "The shares of the highest filled and the lowest empty state are means over any states that are degenerate with them. Those within 0.3 eV can differ, since a flatter band nearby can outweigh that state.", "The rest of the states lies in shells that aren't named, such as most elements' outer s, or in no orbital, as between the atoms.", "The remaining notes are on the crystal's structure and ground state.", "In a crystal of molecules, the gap in r²SCAN+rVV10 was typically 35 to 45% narrower than by G₀W₀ in our tests."], "caution": "Some of these results are doubtful; see the notes after them.", "structure": {"cell": {"a": 4.595, "b": 15.778, "c": 10.791, "beta": 98.33}, "sites": [["C", "4e", 0.0381, 0.2055, 0.1444], ["C", "4e", 0.0521, 0.0529, 0.1782], ["C", "4e", 0.1307, 0.1248, 0.1166], ["C", "4e", 0.1271, 0.5622, 0.2298], ["C", "4e", 0.1402, 0.7136, 0.2633], ["C", "4e", 0.2256, 0.6425, 0.199], ["C", "4e", 0.4357, 0.1604, 0.4648], ["H", "4e", 0.1039, 0.2394, 0.5953], ["H", "4e", 0.1252, -0.0093, 0.1545], ["N", "4e", 0.4041, 0.6516, 0.1094], ["Cl", "4e", 0.2341, 0.0253, 0.6534], ["Cl", "4e", 0.2665, 0.6883, 0.7282], ["Cl", "4e", 0.3479, 0.1137, -0.0002]], "relaxed_in": "r²SCAN+rVV10", "starting_structure": "a measured one from the Crystallography Open Database"}, "values": {"filled_shells": {"C 2p": {"electrons_per_atom": 2.6, "centre_eV": -4.8, "lower_mark_eV": -9.5, "upper_mark_eV": -0.7}, "H 1s": {"electrons_per_atom": 0.7, "centre_eV": -5.83, "lower_mark_eV": -9.5, "upper_mark_eV": -3.8}, "N 2p": {"electrons_per_atom": 3.2, "centre_eV": -4.72, "lower_mark_eV": -10.3, "upper_mark_eV": -2.7}, "Cl 3p": {"electrons_per_atom": 5.0, "centre_eV": -2.97, "lower_mark_eV": -6.4, "upper_mark_eV": -1.1}}, "shares_within_0.3_eV_of_the_valence_band_top_percent": {"C 2p": 69, "Cl 3p": 27, "N 2p": 3, "the rest": 1}, "shares_within_0.3_eV_of_the_conduction_band_bottom_percent": {"C 2p": 87, "Cl 3p": 6, "N 2p": 3, "the rest": 5}, "shares_of_the_highest_filled_state_percent": {"C 2p": 71, "Cl 3p": 24, "N 2p": 4, "the rest": 1}, "shares_of_the_lowest_empty_state_percent": {"C 2p": 87, "Cl 3p": 6, "N 2p": 3, "the rest": 4}}, "ground_state": {"method": "r²SCAN+rVV10", "program": "our DFT code", "energy_above_hull_meV_per_atom": 345, "magnetic_order": "none"}, "notes_on_the_results": {"notes": ["What a shell has below the lowest energy that is counted, as in the 2s bands of N, O and F, is left out, so its count can be short. That limit may run through a band here, so the marks and centres of N 2p may depend on it."]}, "run_times": {"this_property": ["Our DFT code, r²SCAN+rVV10 single point with density of states (52 atoms, 54 k-points, 288-point k-mesh for the density of states): 3.1 min on 16 vCPUs (Intel Xeon)."]}}